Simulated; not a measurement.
{"material": "amorphous Ta₀.₉Be₀.₁O₂.₃₅ on GaN", "family": "amorphous insulators on GaN and silicon carbide", "design": {"channel": "GaN", "host": "Ta", "guest": "Be", "share": 0.1, "nitrogen": 0}, "what": "one cell of amorphous Ta₀.₉Be₀.₁O₂.₃₅", "formula": "Be3Ta26O68", "method": "Quenched from the melt with the learned potential PET-MAD, which also gave the vibrations, and relaxed with its cell in r²SCAN (our DFT code). The gap with vibrations is from one snapshot, so its difference from the gap at rest is noisy. A gap is at Γ. It passes over one filled level for every 20 anions, and up to as many empty ones that are spread over fewer than ten atoms. The optical permittivity is from r²SCAN in VASP.", "check_against_measurements": {"summary": "Barriers for holes were compared with 18 photoemission values from three groups, mostly of simple oxides on GaN. A change of insulator within one group's values was 0.63 eV off, against 1.03 eV for predicting no change, but among the metal oxides alone it was hardly better than predicting no change. Barriers for electrons failed the same check (1.6 eV off, no better than no change), and oxynitrides, the interface's own dipole and the other properties are unchecked.", "properties": {"barrier for holes": {"bar": "missed, with an error in a change of 0.63 eV, where 0.5 was allowed and predicting no change gives 1.03", "least_change_taken_as_resolved": "0.65 eV"}}, "failed": {"barrier for electrons": "an error in a change of 1.63 eV, against a bar of 0.50 and 1.60 for predicting no change"}}, "known_limit": "Against 12 measured cases on GaN and SiC, ten of this method's conduction edges were within about 0.8 eV, as often high as low. MgO's was about 3 eV too low, and that of an oxide of Al and Ti 1.5 eV too high. So a change in the barrier for electrons between insulators was no better than predicting none.", "caveats": ["By our own rule, a cell is partly crystallised if its cations' strongest Bragg peak is over half a perfect crystal's. Glassy ones have 0.15 to 0.4 of it, and some lie between.", "The hybrid's gaps of these glasses can miss those of real films by about 2 eV either way. Silica's is 9.9 eV against a measured 8.9 (Afanas'ev and Stesmans, 2000), and MgO's barriers on GaN are 2.3 eV for holes and 0.1 for electrons, against a measured 1.2 and 2.8 (Supardan and colleagues, 2019)."], "quench_ps": 13.8, "partly_crystallised": false, "density_g_cm3": 6.858, "optical_permittivity_zz": 4.012, "gap_ev": {"r2scan": 3.959, "hse06": 4.998, "dielectric_dependent_pbe0": 5.756, "dielectric_dependent_pbe0_with_vibrations": 5.294}, "cations": {"Be": {"anions_around": 3.667, "median_bond_angstrom": 1.612}, "Ta": {"anions_around": 5.5, "median_bond_angstrom": 1.956}}, "largest_force_left_ev_angstrom": 0.051, "structure_from_learned_potential": {"lattice_angstrom": [[11.256, 0.0, 0.0], [0.0, 11.256, 0.0], [0.0, 0.0, 11.256]], "sites_fractional": [["O", 0.4524, 0.2611, 0.0116], ["Ta", 0.7976, 0.5028, 0.1748], ["O", 0.9793, 0.4846, 0.5224], ["O", 0.5845, 0.4576, 0.9908], ["Ta", 0.2313, 0.6296, 0.3969], ["O", 0.6227, 0.5472, 0.7667], ["O", 0.2825, 0.1328, 0.8578], ["O", 0.1943, 0.4477, 0.4156], ["O", 0.7517, 0.7159, 0.8559], ["O", 0.0627, 0.2977, 0.6417], ["O", 0.1164, 0.5082, 0.7526], ["O", 0.5499, 0.9592, 0.471], ["O", 0.4477, 0.8392, 0.6753], ["O", 0.8754, 0.9585, 0.8863], ["Ta", 0.5523, 0.9579, 0.636], ["Ta", 0.2663, 0.2572, 0.9906], ["O", 0.4221, 0.6003, 0.619], ["O", 0.9025, 0.8638, 0.6625], ["Ta", 0.635, 0.6062, 0.9297], ["O", 0.5097, 0.3438, 0.6457], ["O", 0.9225, 0.1899, 0.5076], ["O", 0.6202, 0.506, 0.2242], ["Ta", 0.7597, 0.1929, 0.5343], ["Ta", 0.2187, 0.5511, 0.8817], ["Ta", 0.2965, 0.3535, 0.2997], ["O", 0.4483, 0.0758, 0.2915], ["O", 0.526, 0.9093, 0.0739], ["O", 0.1851, 0.621, 0.566], ["O", 0.1052, 0.9423, 0.9484], ["O", 0.4629, 0.0988, 0.6512], ["O", 0.2017, 0.6021, 0.2308], ["O", 0.2664, 0.1213, 0.0957], ["Ta", 0.7719, 0.7804, 0.7037], ["Ta", 0.5484, 0.5035, 0.6256], ["O", 0.758, 0.3691, 0.5661], ["O", 0.6632, 0.8051, 0.5738], ["Ta", 0.778, 0.0846, 0.8356], ["O", 0.965, 0.1087, 0.0523], ["O", 0.7113, 0.1559, 0.6921], ["Ta", 0.5315, 0.6158, 0.3055], ["O", 0.014, 0.7747, 0.0853], ["O", 0.8838, 0.2047, 0.8623], ["O", 0.81, 0.6329, 0.6222], ["O", 0.9891, 0.9538, 0.2209], ["O", 0.2537, 0.6728, 0.0165], ["Ta", 0.956, 0.9474, 0.0431], ["O", 0.3359, 0.8893, 0.9136], ["O", 0.247, 0.3588, 0.1401], ["O", 0.4549, 0.6935, 0.1843], ["O", 0.0939, 0.7388, 0.3694], ["Ta", 0.13, 0.4458, 0.6005], ["Ta", 0.3801, 0.2422, 0.5879], ["Ta", 0.0433, 0.8969, 0.362], ["O", 0.2345, 0.2024, 0.3105], ["O", 0.2878, 0.6673, 0.784], ["O", 0.3044, 0.4152, 0.9063], ["O", 0.7503, 0.6134, 0.06], ["Be", 0.9868, 0.2049, 0.9549], ["Ta", 0.0872, 0.6327, 0.1106], ["O", 0.7874, 0.9196, 0.0907], ["Ta", 0.2976, 0.0487, 0.2434], ["O", 0.1076, 0.2669, 0.9541], ["Ta", 0.3831, 0.7968, 0.0484], ["Ta", 0.2141, 0.9826, 0.8344], ["O", 0.677, 0.9347, 0.7543], ["Ta", 0.073, 0.1364, 0.5952], ["Ta", 0.6498, 0.0077, 0.1066], ["O", 0.6487, 0.1907, 0.4143], ["Be", 0.5847, 0.1222, 0.3093], ["Ta", 0.8175, 0.5121, 0.5077], ["Ta", 0.6974, 0.8848, 0.4111], ["O", 0.8687, 0.8503, 0.4163], ["O", 0.1938, 0.9695, 0.3546], ["O", 0.7561, 0.3558, 0.1213], ["O", 0.965, 0.5324, 0.1686], ["Ta", 0.5639, 0.3286, 0.1083], ["O", 0.6712, 0.9934, 0.2829], ["O", 0.6158, 0.1708, 0.1713], ["Ta", 0.3083, 0.7461, 0.6361], ["O", 0.5063, 0.7014, 0.9527], ["O", 0.6696, 0.0955, 0.9592], ["O", 0.2343, 0.1454, 0.5603], ["O", 0.3056, 0.8905, 0.1616], ["Be", 0.8917, 0.934, 0.542], ["O", 0.7719, 0.0121, 0.5237], ["O", 0.0771, 0.0651, 0.7401], ["O", 0.3236, 0.7571, 0.4607], ["O", 0.6221, 0.5458, 0.4806], ["O", 0.8145, 0.5308, 0.3437], ["O", 0.3883, 0.5472, 0.3668], ["O", 0.6367, 0.7456, 0.3393], ["O", 0.2799, 0.3687, 0.6347], ["O", 0.4563, 0.3548, 0.2302], ["O", 0.4008, 0.2863, 0.4361], ["O", 0.2212, 0.8801, 0.6915], ["O", 0.0194, 0.9881, 0.5084], ["O", 0.0751, 0.5447, 0.9694]]}, "structure_after_r2scan": {"lattice_angstrom": [[11.21, 0.085, -0.338], [0.085, 10.844, -0.039], [-0.338, -0.039, 11.603]], "sites_fractional": [["O", 0.4429, 0.2677, 0.0431], ["Ta", 0.8155, 0.4942, 0.1744], ["O", 0.9743, 0.5319, 0.5438], ["O", 0.5872, 0.4506, 0.9966], ["Ta", 0.229, 0.6388, 0.406], ["O", 0.6024, 0.5382, 0.7866], ["O", 0.2828, 0.1317, 0.8674], ["O", 0.1805, 0.4579, 0.4238], ["O", 0.75, 0.7102, 0.8567], ["O", 0.0613, 0.2965, 0.6107], ["O", 0.1167, 0.5098, 0.7491], ["O", 0.5449, 0.9506, 0.4566], ["O", 0.4428, 0.8674, 0.6731], ["O", 0.869, 0.9673, 0.8896], ["Ta", 0.5589, 0.9632, 0.6185], ["Ta", 0.2619, 0.2578, 0.9931], ["O", 0.4462, 0.6294, 0.6141], ["O", 0.9036, 0.8228, 0.66], ["Ta", 0.6364, 0.6061, 0.9371], ["O", 0.5242, 0.3643, 0.6233], ["O", 0.9305, 0.1641, 0.4835], ["O", 0.6407, 0.4926, 0.2203], ["Ta", 0.7735, 0.1768, 0.5262], ["Ta", 0.2209, 0.553, 0.8783], ["Ta", 0.2854, 0.3856, 0.2887], ["O", 0.4436, 0.0883, 0.2902], ["O", 0.5191, 0.9178, 0.0816], ["O", 0.1955, 0.627, 0.5715], ["O", 0.0904, 0.9435, 0.9437], ["O", 0.4856, 0.1192, 0.6292], ["O", 0.2152, 0.5694, 0.2402], ["O", 0.2581, 0.1166, 0.0966], ["Ta", 0.762, 0.774, 0.7082], ["Ta", 0.5735, 0.5259, 0.625], ["O", 0.7894, 0.3584, 0.5449], ["O", 0.6546, 0.7962, 0.5721], ["Ta", 0.7702, 0.0983, 0.8409], ["O", 0.971, 0.1079, 0.0673], ["O", 0.7394, 0.1629, 0.6859], ["Ta", 0.5283, 0.5841, 0.3042], ["O", 0.0316, 0.7748, 0.0913], ["O", 0.8678, 0.2211, 0.8919], ["O", 0.7533, 0.5997, 0.6372], ["O", 0.9539, 0.9459, 0.2239], ["O", 0.2618, 0.663, 0.0244], ["Ta", 0.9524, 0.9435, 0.0465], ["O", 0.3234, 0.8836, 0.9293], ["O", 0.2422, 0.367, 0.1301], ["O", 0.4533, 0.6779, 0.1881], ["O", 0.0913, 0.732, 0.3407], ["Ta", 0.1259, 0.4528, 0.5969], ["Ta", 0.3868, 0.2612, 0.5713], ["Ta", 0.03, 0.8932, 0.3564], ["O", 0.2274, 0.2234, 0.2983], ["O", 0.3051, 0.6599, 0.7856], ["O", 0.303, 0.409, 0.9023], ["O", 0.761, 0.6093, 0.0633], ["Be", 0.9799, 0.2121, 0.9759], ["Ta", 0.1036, 0.6223, 0.1099], ["O", 0.7807, 0.9164, 0.0767], ["Ta", 0.2882, 0.0608, 0.2463], ["O", 0.0999, 0.2683, 0.9587], ["Ta", 0.385, 0.7963, 0.0636], ["Ta", 0.2049, 0.9812, 0.8439], ["O", 0.6811, 0.9364, 0.7458], ["Ta", 0.0847, 0.1235, 0.5808], ["Ta", 0.6488, 0.0142, 0.1022], ["O", 0.6515, 0.1828, 0.4143], ["Be", 0.5841, 0.1171, 0.3076], ["Ta", 0.8135, 0.5143, 0.4987], ["Ta", 0.6895, 0.8707, 0.4037], ["O", 0.8636, 0.8295, 0.4182], ["O", 0.1696, 0.9835, 0.3412], ["O", 0.7706, 0.3441, 0.1197], ["O", 0.9828, 0.5199, 0.1629], ["Ta", 0.5683, 0.3422, 0.1218], ["O", 0.6709, 0.9819, 0.2777], ["O", 0.6208, 0.1769, 0.1808], ["Ta", 0.3122, 0.7523, 0.6441], ["O", 0.512, 0.7069, 0.9681], ["O", 0.6561, 0.0988, 0.9551], ["O", 0.2457, 0.1445, 0.5541], ["O", 0.3076, 0.8879, 0.1748], ["Be", 0.896, 0.9025, 0.5443], ["O", 0.7712, 0.9922, 0.5298], ["O", 0.0804, 0.074, 0.7293], ["O", 0.304, 0.7803, 0.4739], ["O", 0.6239, 0.5311, 0.4614], ["O", 0.8348, 0.5211, 0.3407], ["O", 0.3847, 0.5601, 0.3862], ["O", 0.6314, 0.7264, 0.3364], ["O", 0.2849, 0.3781, 0.6341], ["O", 0.4519, 0.4084, 0.2342], ["O", 0.3907, 0.3093, 0.424], ["O", 0.2147, 0.877, 0.7068], ["O", 0.0247, 0.958, 0.5162], ["O", 0.078, 0.5508, 0.9638]]}, "run_times": ["r²SCAN and HSE06 on the channel's crystal in our DFT code (4 atoms): 11 s on 16 vCPUs (Intel Xeon).", "melt, quench and vibrations of the glass with PET-MAD, 6 runs (97 atoms): 1,395 to 1,918 s each on 4 vCPUs (AMD EPYC).", "r²SCAN relaxation of the glass in our DFT code, 6 runs (97 atoms): 263 to 558 s each on 16 vCPUs (AMD EPYC, Intel Xeon).", "levels of the glass in our DFT code, once with HSE06 and twice with dielectric-dependent PBE0, 6 runs (97 atoms): 185 to 330 s each on 16 vCPUs (AMD EPYC).", "melt and quench of the insulator on the channel with PET-MAD, 10 runs (281 atoms): 1,075 to 1,841 s each on 16 vCPUs (AMD EPYC).", "r²SCAN relaxation of the stack in our DFT code, 10 runs (371 atoms): 356 to 1,646 s each on 16 vCPUs (Intel Xeon)."]}